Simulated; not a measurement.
{"formula": "WOBr4", "space_group": "I4", "property": "electric field gradients and quadrupole couplings", "method": {"name": "r²SCAN+rVV10", "program": "dft", "known_error": "In our tests on 74 crystals, 83 quadrupole couplings of various elements lay typically 10% from the measured ones, and within 25% four times in five, though small ones can be far off."}, "notes": ["The gradients are for atoms at rest. Vzz is the tensor's principal value of largest size. A coupling is the size of eQVzz/h, for the isotope's tabulated quadrupole moment Q (Stone, IAEA, INDC(NDS)-0833, 2021).", "Spin–orbit coupling is left out, which can move the gradients at and beside W. In our tests it moved some heavy elements' by next to nothing, and Bi's in Bi₂Se₃ by over half.", "We haven't compared a gradient at W with measurement, so the known error doesn't cover it.", "The remaining notes are on the crystal's structure and ground state.", "The gap of a halide in r²SCAN+rVV10 is typically 25 to 35% too narrow, by our tests.", "With spin–orbit coupling a gap in r²SCAN+rVV10 is usually too narrow, so it needn't be nearer the real one than the gap without."], "structure": {"cell": {"a": 9.03, "c": 3.85}, "sites": [["W", "2a", 0, 0, 0], ["O", "2a", 0, 0, 0.4557], ["Br", "8c", 0.0715, 0.7388, 0.9377]], "relaxed_in": "r²SCAN+rVV10", "starting_structure": "a calculated one from the Materials Project"}, "values": {"sites": {"W": {"Vzz_1e21_V_per_m2": -28.7, "asymmetry": 0.0}, "O": {"Vzz_1e21_V_per_m2": -0.045, "asymmetry": 0.0, "isotope": "17O", "quadrupole_coupling_size_MHz": 0.028, "highest_NQR_line_MHz": 0.008}, "Br": {"Vzz_1e21_V_per_m2": 25.6, "asymmetry": 0.1, "Vzz_axis": "at right angles to c (towards a neighbouring W)", "isotope": "79Br", "quadrupole_coupling_size_MHz": 191, "highest_NQR_line_MHz": 95.8}}}, "ground_state": {"method": "r²SCAN+rVV10", "program": "dft", "energy_above_hull_meV_per_atom": 0, "magnetic_order": "none"}, "notes_on_the_results": {"notes": ["Among the atoms of Br, Vzz lies along 4 different directions.", "By Löwdin's projections, Br's p orbital along the axis of Vzz holds 1.59 electrons, and the two across it 1.81 each on average. These counts move charge from anions to cations, so they compare only between sites with like neighbours, and to about 0.03 electron. In our tests such counts followed large changes of a gradient, but not always those of about 10%."]}, "run_times": {"this_property": ["r²SCAN+rVV10 single point with electric field gradients (6 atoms, 320 k-points): 18 s on 4 vCPUs (AMD EPYC).", "r²SCAN+rVV10 single point (6 atoms, 320 k-points): 19 s on 4 vCPUs (AMD EPYC).", "Together these used 2.5 vCPU-minutes."]}}